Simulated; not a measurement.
{"material": "amorphous Al₅₇Si₃₃Y₁₀ oxide", "nominal_atomic_percent": {"Al": 21.39, "O": 62.48, "Si": 12.38, "Y": 3.75}, "how_its_cells_were_made": "The learned potential PET-MAD-S 1.6 cooled 6 melts of about 100 atoms (starting temperature 3800 to 4200 K) at 84 to 92 K/ps, with its pressure corrected to DFT's, to 45% of their starting temperature, and then to 300 K in a few ps. VASP, in r²SCAN+rVV10 without spin, then relaxed each glass's atoms and volume at 0 K. Springs kept the hot anions from pairing. So fast a quench leaves more disorder than a real glass has, and the composition may really crystallise or unmix.", "cell": "Number 4 of 6. One cell's values scatter about the glass's.", "atoms_in_the_cell": {"Al": 20, "O": 60, "Si": 12, "Y": 4}, "structure": {"method": "A learned potential's quench, last relaxed in r²SCAN+rVV10 by our DFT code.", "cubic_cell_side_angstrom": 10.543, "positions_angstrom": {"Al": [[7.62, 4.72, 7.03], [6.51, 2.11, 5.78], [9.23, 9.24, 2.36], [4.31, 8.86, 2.19], [4.79, 0.95, 8.35], [1.47, 1.1, 8.69], [9.57, 2.39, 6.74], [9.28, 7.43, 7.12], [3.37, 10.26, 4.64], [6.44, 10.3, 3.31], [1.67, 3.77, 7.33], [3.42, 9.33, 7.32], [5.94, 6.45, 5.71], [4.72, 3.81, 7.34], [1.4, 8.17, 2.07], [0.3, 5.23, 5.31], [1.57, 2.63, 3.05], [1.83, 5.23, 1.54], [0.91, 3.21, 10.53], [8.4, 10.17, 5.42]], "O": [[5.36, 3.16, 4.87], [9.16, 1.91, 8.37], [6.33, 8.02, 6.31], [9.9, 10.3, 1.05], [1.13, 2.57, 4.72], [4.48, 10.23, 3.28], [8.11, 6.29, 7.71], [0.1, 8.56, 3.16], [5.52, 2.89, 0.98], [7.95, 3.1, 6.25], [0.87, 1.43, 6.95], [5.52, 0.79, 9.89], [0.9, 1.14, 2.62], [5.76, 5.22, 7.08], [0.38, 10.26, 9.1], [0.07, 3.94, 6.57], [6.47, 6.36, 0.89], [7.35, 4.21, 3.05], [6.77, 0.62, 4.93], [5.18, 10.09, 7.35], [1.85, 8.01, 9.77], [9.6, 1.05, 5.41], [5.52, 2.23, 7.31], [1.87, 6.0, 4.61], [8.19, 8.46, 1.12], [3.96, 6.23, 9.95], [3.72, 1.18, 5.46], [3.4, 8.85, 5.62], [9.77, 3.61, 10.29], [3.08, 0.41, 8.29], [6.57, 0.57, 1.79], [7.76, 10.18, 7.2], [1.32, 1.43, 0.1], [7.46, 5.59, 5.29], [2.98, 7.89, 3.1], [7.57, 4.07, 8.8], [9.73, 5.01, 4.04], [4.09, 8.11, 8.39], [8.16, 9.73, 3.64], [4.26, 3.89, 8.99], [4.16, 8.52, 0.53], [1.51, 2.87, 8.8], [1.03, 3.71, 1.84], [3.36, 5.43, 2.45], [7.98, 6.78, 3.07], [9.86, 8.11, 8.68], [1.61, 8.83, 7.35], [2.16, 4.55, 10.51], [6.91, 8.54, 8.91], [7.78, 1.82, 10.43], [5.99, 8.42, 2.6], [0.03, 6.58, 6.33], [1.93, 9.67, 1.37], [2.3, 5.3, 7.96], [9.42, 8.77, 5.92], [3.3, 2.95, 3.45], [4.66, 6.19, 4.52], [3.23, 3.57, 6.29], [1.54, 10.41, 4.78], [1.03, 6.68, 1.43]], "Si": [[0.73, 1.13, 5.35], [8.18, 5.33, 3.8], [3.47, 7.82, 9.83], [6.5, 9.15, 7.45], [3.78, 2.67, 4.97], [3.13, 4.98, 9.3], [3.23, 6.37, 3.79], [0.82, 8.73, 8.74], [0.89, 0.35, 1.25], [6.27, 1.55, 0.56], [8.55, 2.95, 9.5], [7.13, 7.46, 1.86]], "Y": [[6.47, 6.35, 9.28], [8.64, 10.03, 9.59], [5.31, 4.13, 2.6], [0.99, 8.25, 5.26]]}}, "density": {"method": "The volume that VASP's r²SCAN+rVV10 gave after the learned potential's quench.", "known_error": "It was 4% from the measured density (root mean square) in 45 oxide glasses and dense films.", "g_per_cm3": 3.11}, "thermal_conductivity": {"method": "Calculated by the harmonic theory of Allen and Feldman, in r²SCAN+rVV10 without spin, by our plane-wave PAW DFT code. That relaxed the cell's atoms again at its volume, to 0.003 eV/Å, and found its force constants by perturbation theory, at 500 eV and Γ. They were interpolated to 4×4×4 wavevectors, with the long-ranged forces of the Born charges. A mode's diffusivity sums its couplings to the others by the heat flux, and we gave that sum's delta function a Gaussian's standard deviation of 1.5 meV, which is four spacings of the lower half of the modes. The modes have Bose–Einstein statistics, and the structure is frozen at every temperature. Anharmonicity, the long free paths of sound waves, any electrons' heat and a film's interfaces are left out.", "known_error": "It usually reads low, and it failed its check on films. For about 55 bulk oxide glasses at room temperature, it gave a median 0.8 of the measured value, and 0.65 to 1.1 for eight in ten. About a quarter of those were measured as diffusivities, which we multiplied by our own heat capacities. For 19 oxide and nitride films the median was 0.8 too, but that range was 0.5 to 1.6, and it predicted the changes between one laboratory's films no better than assuming none. In–Zn and In–Ga–Zn oxides read 0.45 to 0.75, and no oxide of Hf or Zr could be checked. Other temperatures are nearly unchecked, and the cold values can be much lower still, as Si₃N₄'s was at 100 K.", "cautions": ["Some of these results are doubtful; see the notes after them."], "at_300_k_w_per_m_k": 1.02, "along_x_y_and_z_at_300_k_w_per_m_k": [1.04, 0.983, 1.05], "by_temperature_w_per_m_k": {"100 K": 0.456, "150 K": 0.67, "200 K": 0.827, "250 K": 0.94, "300 K": 1.02, "400 K": 1.13, "500 K": 1.2, "600 K": 1.24}, "notes_on_the_results": {"cautions": ["In this cell, some interpolated modes away from Γ are imaginary, and are left out."]}}, "dielectric_response": {"method": "Perturbation theory in r²SCAN+rVV10 by our DFT code, on a shifted 2×2×2 mesh, with the ions' part from the harmonic modes at Γ. One soft mode can dominate that part in a cell.", "known_error": "These weren't themselves checked against measurements. In 356 oxide cells both constants were a median 2% above those of a method in VASP, whose static constant erred by about 25% against measured oxides. That one was 1.6 to 1.8 times too high for five of nine films with much La or Zr, and only 0.4 to 0.6 of the four highest measured constants, those of Nb₂O₅, SrTa₂O₆, LaLuO₃ and a bismuth borate.", "electronic_dielectric_constant": 2.71, "static_dielectric_constant": 8.83, "mean_born_charges_e": {"Al": 2.76, "O": -1.79, "Si": 3.16, "Y": 3.65}}, "run_times": ["r²SCAN+rVV10 relaxation, perturbation theory with a field and Allen–Feldman sums in our DFT code (96 atoms): 358 s on 16 vCPUs (AMD EPYC)."]}